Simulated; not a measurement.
{"material": "amorphous SiO₂/largely crystalline HfO₂ with an oxide layer of 50% Al and 50% Ca, at 3.6×10¹⁴ cations/cm²", "family": "thinner and thicker dipole layers between amorphous silica and largely crystalline hafnia", "design": {"dopant": "Al", "codopant": "Ca", "share": 50, "cations": 4}, "added_cations_1e14_per_cm2": {"Al": 1.81, "Ca": 1.81}, "method": "Learned potentials made this structure. NEP89 quenched the two films, and PET-MAD relaxed them, and then, with every mass set to 25 u, melted the middle of the stack at 5000 K, held it at 3200 K for 4.5 ps, cooled it to 1400 K in 9 ps and then to 100 K, and relaxed it. r²SCAN at 500 eV (PAW, Γ point, dipole correction) then relaxed it for up to 12 steps, towards 0.12 eV/Å. Atoms tagged 0 stayed where the potentials put them, and those tagged 2 moved as one body. The undoped stacks' and crystalline oxides' values were calculated beforehand in the DFT code, with the same PAW files. A threshold shift is the vacuum step of a blank, which is the same stack with a layer of HfO₂, less this stack's. The blank's layer has as many cations as this one. What HSE06 adds to the blank is taken from a blank with eight. No cell was tested for whether bonds still join the silica to the hafnia.", "check_against_measurements": "At this dose the method failed its check. With La, Al and Y, mean shifts from the blank were 0.165 V off, where predicting no shift gives 0.166, though the three came out in the measured order. From the stack with no layer, which wasn't the check's zero, they were 0.05 V off. The measured values were interpolated or scaled from other doses, and the other elements and quantities are unchecked at this one. Measured with Al alone, in other stacks: +40 mV for each 10¹⁴/cm² (Suarez-Segovia et al., IEEE Electron Device Letters), and +0.12 V for 0.56 nm of its oxide (Zheng et al., IEEE Transactions on Electron Devices, 2022). No measured shift was compared for Ca.", "limits": "There is no silicon channel, gate metal or fixed charge, and the layer was put at the interface by hand. The potentials have no explicit long-range electrostatics. PET-MAD's energies favour large dipoles more than r²SCAN's do, so it probably exaggerates differences between layers. The slab's free faces can set its gap. The melt's height is fixed by an assumed volume for each oxide, which the added thickness mostly repeats.", "note": "This is one small glass. Its step scatters from glass to glass by 0.6 to 1.2 V, depending on the layer, so only the mean of many is a prediction. A state's shares are as the DFT code divides it among the atoms, and another division would give other shares.", "zero_of_the_shifts": "The blank only adds HfO₂ to HfO₂, which should shift nothing, yet its vacuum step lies 0.21 ± 0.05 V from that of the stack with no layer, for an unknown cause. So the zero of these shifts is unsure by about that much, and those from the blank were mostly more negative than the measured ones.", "threshold_shift_of_all_cells_V": {"mean": -0.305, "standard_error": 0.076, "cells": 128, "mean_from_the_stack_with_no_layer": -0.091}, "r2SCAN": {"vacuum_step_hafnia_less_silica_eV": -0.982, "slab_gap_eV": 4.195, "highest_filled_state_shares": {"Si": 0.0, "O": 0.96, "Hf": 0.04, "Al": 0.0, "Ca": 0.01}, "lowest_empty_state_shares": {"Si": 0.0, "O": 0.39, "Hf": 0.61, "Al": 0.0, "Ca": 0.0}, "threshold_shift_V": -0.674, "largest_force_left_eV_per_angstrom": 0.108, "dopants": {"Al": {"effective_coordination_number": 3.93, "oxygen_bond_angstrom": 1.77, "share_of_its_oxygens_on_Si": 0.71, "share_of_its_oxygens_on_Hf": 0.43}, "Ca": {"effective_coordination_number": 5.57, "oxygen_bond_angstrom": 2.332, "share_of_its_oxygens_on_Si": 0.08, "share_of_its_oxygens_on_Hf": 0.92}}, "Si_O_Si_bridges": 42, "oxygens_on_one_Si": 12, "O_O_bonds": 0}, "structure_from_the_learned_potentials": {"cell_angstrom": [10.5, 10.5, 28.0], "elements": "Si O O Si O O Si O O O O O O O O O O O Si Si O Si O O O O Si Si O O Si O O Si Si O Si O Si Si O O O O Si Si O O O O O O O Si Si O O O Si Si Si O O Si O O O Si O O O Si O O O O Hf O O O O Hf O O O O Hf O O O O O O Hf O Hf O O Hf O O O O Hf Hf Hf Hf Hf O Hf Hf Hf Hf O Hf Hf Hf O Hf O O O O Hf O Hf O O O O O O O O O O Hf O O Hf O Hf O O O Al O O O Ca O Ca Al", "tags": "001001101000110110010000100110111011001001111000011011011100100101110101111211211112112222121222212212221121211121221122111221112212122211222112111111111", "positions_angstrom": [[9.808, 4.388, 6.282], [6.827, 3.411, 8.076], [2.158, 6.582, 13.452], [0.954, 9.727, 6.73], [6.502, 7.398, 5.734], [5.05, 6.587, 10.015], [2.912, 4.48, 9.454], [2.878, 5.903, 8.638], [8.491, 7.509, 10.11], [0.759, 0.532, 5.744], [5.803, 4.938, 6.286], [9.678, 7.114, 7.737], [5.347, 5.55, 12.576], [5.575, 1.727, 9.889], [9.866, 4.404, 7.897], [3.4, 8.444, 9.664], [3.583, 3.964, 14.06], [4.779, 7.23, 7.571], [6.358, 0.833, 6.718], [9.73, 2.007, 13.735], [8.28, 4.0, 5.888], [10.03, 7.358, 6.174], [0.396, 3.266, 5.789], [7.738, 0.859, 7.616], [6.142, 4.244, 10.528], [0.888, 8.255, 6.048], [6.811, 3.658, 6.479], [1.188, 7.775, 12.881], [4.22, 10.305, 11.363], [4.859, 0.7, 7.434], [10.233, 4.129, 9.456], [4.329, 8.041, 12.352], [6.938, 4.791, 14.459], [3.263, 0.778, 7.868], [5.784, 3.231, 9.304], [3.452, 4.839, 10.968], [3.914, 7.117, 8.914], [10.159, 9.804, 7.752], [8.934, 1.624, 10.937], [6.037, 6.415, 6.929], [4.265, 3.652, 8.895], [6.952, 2.788, 18.575], [9.278, 2.962, 10.067], [1.393, 3.893, 9.512], [5.018, 5.319, 10.995], [0.844, 1.93, 6.594], [7.196, 6.24, 8.087], [6.655, 10.052, 5.736], [10.175, 5.834, 5.608], [3.866, 2.318, 11.81], [9.839, 5.36, 10.46], [2.39, 1.992, 7.157], [1.938, 8.743, 11.766], [4.204, 1.25, 10.633], [7.415, 8.677, 6.131], [10.33, 7.243, 12.164], [9.997, 1.661, 12.17], [3.109, 1.051, 9.455], [9.21, 0.554, 8.263], [8.287, 7.394, 8.506], [3.947, 2.476, 13.444], [6.299, 2.237, 5.873], [8.869, 8.301, 5.486], [3.469, 8.855, 11.253], [10.222, 1.77, 7.794], [5.925, 7.226, 14.234], [0.046, 0.929, 14.589], [6.736, 5.999, 13.445], [7.6, 8.695, 7.773], [9.151, 0.42, 9.863], [2.43, 9.941, 7.398], [9.151, 6.576, 11.289], [6.274, 0.249, 18.947], [6.29, 10.021, 13.759], [6.082, 5.383, 18.878], [6.331, 9.004, 22.502], [6.708, 2.999, 15.497], [5.162, 8.229, 17.606], [2.833, 9.006, 22.504], [0.986, 5.49, 16.527], [7.931, 6.439, 17.398], [3.482, 9.372, 17.214], [10.239, 3.492, 14.171], [4.578, 6.601, 20.5], [9.82, 5.055, 18.851], [0.776, 2.657, 16.952], [4.576, 2.603, 22.076], [9.829, 6.565, 22.461], [1.079, 9.326, 20.691], [2.829, 3.752, 22.514], [4.017, 5.883, 16.161], [6.327, 1.31, 22.447], [7.927, 6.282, 12.377], [2.83, 10.441, 20.971], [1.072, 1.355, 20.491], [6.331, 10.441, 20.974], [4.575, 1.35, 20.49], [9.939, 0.574, 18.801], [9.831, 10.445, 20.977], [9.831, 9.008, 22.509], [8.372, 3.811, 16.549], [4.58, 9.324, 20.685], [8.08, 1.354, 20.495], [4.581, 7.857, 22.081], [1.364, 1.2, 18.303], [8.012, 0.968, 18.277], [1.077, 2.603, 22.081], [1.72, 10.436, 14.688], [6.324, 3.752, 22.504], [1.083, 6.43, 18.327], [7.884, 4.629, 18.328], [10.286, 4.028, 16.052], [8.082, 7.857, 22.081], [0.873, 8.759, 14.099], [6.328, 5.192, 20.98], [2.828, 5.192, 20.986], [4.441, 6.463, 18.135], [2.968, 1.377, 14.075], [1.08, 7.859, 22.086], [9.828, 1.313, 22.452], [7.289, 1.299, 16.428], [2.781, 10.338, 18.898], [5.142, 3.204, 16.668], [9.83, 5.195, 20.987], [8.083, 6.603, 20.499], [3.854, 5.954, 14.193], [8.076, 9.493, 17.57], [4.638, 0.473, 16.931], [8.08, 4.077, 20.694], [8.084, 9.326, 20.689], [2.825, 5.284, 18.81], [2.83, 6.564, 22.457], [1.725, 10.423, 16.633], [2.825, 1.31, 22.442], [1.079, 4.079, 20.699], [6.333, 6.562, 22.452], [8.383, 7.879, 18.572], [3.79, 9.063, 15.029], [4.575, 4.074, 20.689], [8.078, 2.606, 22.081], [9.827, 3.754, 22.513], [4.98, 1.849, 18.311], [3.033, 2.396, 18.378], [1.076, 6.606, 20.503], [5.554, 2.202, 13.818], [5.057, 8.792, 13.759], [10.271, 7.9, 18.473], [7.486, 1.386, 11.583], [8.118, 1.933, 14.063], [6.416, 9.71, 16.164], [2.636, 7.644, 17.924], [2.93, 3.869, 16.727], [6.835, 1.067, 13.149]]}, "structure_after_r2SCAN": {"cell_angstrom": [10.5, 10.5, 28.0], "elements": "Si O O Si O O Si O O O O O O O O O O O Si Si O Si O O O O Si Si O O Si O O Si Si O Si O Si Si O O O O Si Si O O O O O O O Si Si O O O Si Si Si O O Si O O O Si O O O Si O O O O Hf O O O O Hf O O O O Hf O O O O O O Hf O Hf O O Hf O O O O Hf Hf Hf Hf Hf O Hf Hf Hf Hf O Hf Hf Hf O Hf O O O O Hf O Hf O O O O O O O O O O Hf O O Hf O Hf O O O Al O O O Ca O Ca Al", "tags": "001001101000110110010000100110111011001001111000011011011100100101110101111211211112112222121222212212221121211121221122111221112212122211222112111111111", "positions_angstrom": [[9.808, 4.388, 6.282], [6.827, 3.411, 8.076], [2.303, 6.572, 13.361], [0.954, 9.727, 6.73], [6.502, 7.398, 5.734], [5.084, 6.584, 9.981], [2.946, 4.493, 9.474], [2.878, 5.903, 8.638], [8.565, 7.553, 10.086], [0.759, 0.532, 5.744], [5.803, 4.938, 6.286], [9.678, 7.114, 7.737], [5.518, 5.569, 12.529], [5.637, 1.71, 9.828], [9.866, 4.404, 7.897], [3.384, 8.415, 9.702], [3.803, 3.989, 14.01], [4.779, 7.23, 7.571], [6.358, 0.833, 6.718], [10.023, 1.977, 13.616], [8.28, 4.0, 5.888], [10.03, 7.358, 6.174], [0.396, 3.266, 5.789], [7.738, 0.859, 7.616], [6.182, 4.238, 10.499], [0.888, 8.255, 6.048], [6.811, 3.658, 6.479], [1.314, 7.795, 12.919], [4.363, 10.299, 11.32], [4.859, 0.7, 7.434], [10.301, 4.157, 9.439], [4.502, 8.019, 12.291], [7.21, 4.833, 14.364], [3.263, 0.778, 7.868], [5.793, 3.229, 9.294], [3.513, 4.862, 10.978], [3.914, 7.117, 8.914], [10.159, 9.804, 7.752], [9.047, 1.653, 10.896], [6.037, 6.415, 6.929], [4.265, 3.652, 8.895], [7.508, 2.831, 18.382], [9.353, 3.01, 10.06], [1.445, 3.88, 9.494], [5.085, 5.328, 10.974], [0.844, 1.93, 6.594], [7.196, 6.24, 8.087], [6.655, 10.052, 5.736], [10.175, 5.834, 5.608], [4.031, 2.331, 11.789], [9.975, 5.429, 10.4], [2.39, 1.992, 7.157], [2.1, 8.885, 11.925], [4.288, 1.248, 10.611], [7.415, 8.677, 6.131], [10.49, 7.325, 12.088], [10.188, 1.596, 12.046], [3.154, 1.047, 9.463], [9.21, 0.554, 8.263], [8.287, 7.394, 8.506], [4.186, 2.495, 13.427], [6.299, 2.237, 5.873], [8.869, 8.301, 5.486], [3.582, 8.869, 11.272], [10.222, 1.77, 7.794], [6.166, 7.277, 14.124], [0.332, 0.894, 14.465], [6.936, 6.03, 13.372], [7.6, 8.695, 7.773], [9.2, 0.424, 9.85], [2.43, 9.941, 7.398], [9.307, 6.641, 11.232], [6.843, 0.258, 18.742], [6.528, 10.049, 13.646], [6.66, 5.448, 18.666], [6.913, 9.033, 22.299], [7.152, 3.044, 15.385], [5.674, 8.243, 17.315], [3.415, 9.036, 22.301], [1.534, 5.497, 16.302], [8.525, 6.489, 17.208], [3.965, 9.387, 17.015], [10.591, 3.456, 13.994], [5.16, 6.63, 20.297], [10.405, 5.071, 18.642], [1.266, 2.675, 16.777], [5.158, 2.632, 21.873], [10.412, 6.594, 22.258], [1.662, 9.355, 20.488], [3.412, 3.781, 22.311], [4.447, 5.915, 16.003], [6.909, 1.339, 22.244], [8.107, 6.305, 12.301], [3.412, 10.47, 20.768], [1.654, 1.384, 20.288], [6.914, 10.47, 20.771], [5.158, 1.38, 20.288], [10.494, 0.585, 18.625], [10.413, 10.474, 20.774], [10.413, 9.038, 22.306], [8.873, 3.867, 16.33], [5.163, 9.353, 20.482], [8.662, 1.383, 20.292], [5.164, 7.886, 21.878], [1.901, 1.225, 18.128], [8.573, 0.998, 18.088], [1.659, 2.632, 21.878], [2.0, 10.363, 14.589], [6.907, 3.781, 22.301], [1.643, 6.432, 18.122], [8.449, 4.672, 18.132], [10.797, 4.044, 15.853], [8.665, 7.886, 21.878], [0.984, 8.676, 14.207], [6.91, 5.221, 20.777], [3.41, 5.222, 20.784], [4.989, 6.494, 17.947], [3.237, 1.372, 14.056], [1.662, 7.888, 21.883], [10.41, 1.342, 22.249], [7.753, 1.324, 16.285], [3.352, 10.37, 18.699], [5.615, 3.244, 16.562], [10.412, 5.224, 20.784], [8.665, 6.632, 20.296], [4.044, 6.004, 14.093], [8.651, 9.523, 17.392], [5.16, 0.453, 16.712], [8.663, 4.106, 20.491], [8.666, 9.355, 20.486], [3.384, 5.29, 18.613], [3.412, 6.593, 22.254], [2.15, 10.42, 16.504], [3.408, 1.339, 22.239], [1.661, 4.108, 20.496], [6.915, 6.59, 22.249], [8.984, 7.916, 18.39], [3.983, 9.055, 14.85], [5.157, 4.103, 20.486], [8.66, 2.635, 21.878], [10.409, 3.783, 22.31], [5.513, 1.821, 18.11], [3.572, 2.392, 18.206], [1.658, 6.635, 20.3], [5.802, 2.256, 13.766], [5.301, 8.82, 13.649], [10.864, 7.925, 18.259], [7.589, 1.482, 11.508], [8.402, 1.951, 13.92], [6.984, 9.694, 16.0], [3.198, 7.67, 17.814], [3.423, 3.881, 16.608], [7.035, 1.119, 13.083]]}, "run_times": ["melt and quench of 2 cells with the learned potential PET-MAD, 64 runs (153 atoms): 3,004 to 7,152 s each on 4 vCPUs (AMD EPYC).", "r²SCAN relaxation, 128 runs (153 atoms): 80 to 699 s each on 16 vCPUs (AMD EPYC, Intel Xeon).", "HSE06 single point, 4 runs (153 atoms): 375 to 753 s each on 16 vCPUs (AMD EPYC, Intel Xeon)."]}